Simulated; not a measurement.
{"material": "amorphous Ge₃₅Se₆₅", "family": "selector and phase-change alloys", "design": {"base": "Ge", "second": "Se", "second_percent": 65, "third": null, "third_percent": 0, "fourth": null, "fourth_percent": 0}, "nominal_atomic_percent": {"Ge": 35.0, "Se": 65.0}, "method": "One cell of this glass, which learned potentials quenched from the melt and DFT then relaxed. One cell's values scatter about the glass's. The melts were cooled under a load, which was chosen to bring six trial glasses near their measured densities. So fast a quench leaves more disorder than a real glass has, and the composition may really crystallise or unmix. VASP then calculated the cells in r²SCAN+rVV10 at one k-point, without spin. A learned potential proposes how the ions follow a strain or a field, and directions in which it slides are pinned. That can leave one cell's modulus a fifth too high. The moduli are Voigt's averages, an upper bound. Neighbours are counted within 0.4 Å of the sum of their covalent radii but not across four-membered rings, and their means are over the atoms. The mean bond length averages each kind of bond's median. The formation energy is from the elements' crystals and molecules, with no correction. The electrons' responses are plain r²SCAN's. The spectrum is of independent electrons on a finer mesh, with the empty bands raised by HSE06's shift. Tauc's line is fitted where α is 100,000 to 400,000 per cm. The index is at 1550 nm, from that spectrum alone. The index leaves out the defects' absorption, below the Tauc gap or under 0.25 eV in r²SCAN. A nearly gapless cell's index can be a fifth from the others'.", "check_against_measurements": {"summary": "Against measurements on chalcogenide films and glasses, this method's mean error, and its root-mean-square error in a change, were: density 3% low and 4% (32 cases, and 1 with no value); Young's modulus 14% low and 20% (32 cases); index 7% high and 11% (18 cases); dielectric constant κ 4% high and 24% (8 cases, and 2 with no value); Tauc gap 22% low and 29% (27 cases). Over amorphous materials of all sorts, they were 1% high and 2% for 50 bond lengths, and 1% high and 13% for 53 coordination numbers. Between like materials the Tauc gap did no better than predicting no change. There were too few cases to judge dielectric constant κ. No formation energy or thermal conductivity was compared.", "properties": {"density": {"bar": "met", "least_change_taken_as_resolved": "10%"}, "Young's modulus": {"bar": "missed, with an error in a change of 20%, against a bar of 13% and 44% for predicting no change", "least_change_taken_as_resolved": "22%"}, "refractive index": {"bar": "missed, with an error in a change of 11%, against a bar of 3.5% and 22% for predicting no change", "least_change_taken_as_resolved": "13%"}, "mean bond length": {"bar": "missed, with an error in a change of 2.7% among films, against a bar of 2% and 22% for predicting no change", "least_change_taken_as_resolved": "4%"}, "mean coordination number": {"bar": "missed, with an error in a change of 13% (15% among films), against a bar of 10% and 69% for predicting no change", "least_change_taken_as_resolved": "17%"}}, "failed": {"Tauc gap, between like materials": "an error in a change of 29%, against a bar of 9% and 24% for predicting no change"}}, "atoms_in_the_cell": {"Ge": 35, "Se": 65}, "density_g_per_cm3": 4.167, "youngs_modulus_gpa": 12.65, "mean_coordination": 2.7, "mean_bond_length_angstrom": 2.386, "formation_energy_ev_per_atom": -0.197, "static_dielectric_constant": 8.739, "refractive_index": 2.493, "tauc_gap_ev": 1.343, "bulk_modulus_gpa": 10.504, "shear_modulus_gpa": 4.868, "electronic_dielectric_constant": 6.025, "hse06_gap_between_levels_at_gamma_ev": 1.518, "failures": [], "structure_from_the_learned_potential": {"cubic_cell_side_angstrom": 14.368, "positions_angstrom": {"Ge": [[7.412, 12.555, 14.35], [10.889, 8.409, 6.49], [6.106, 2.686, 5.588], [12.246, 5.129, 14.155], [12.349, 11.511, 5.881], [0.512, 5.095, 4.774], [0.404, 13.987, 6.064], [11.202, 10.053, 3.516], [2.074, 13.991, 2.875], [6.655, 6.308, 12.448], [6.794, 11.01, 2.58], [2.1, 11.733, 8.484], [3.055, 7.356, 3.357], [8.618, 0.299, 12.071], [1.671, 2.393, 11.406], [8.63, 2.584, 7.59], [10.979, 2.267, 1.389], [5.312, 9.9, 5.136], [12.983, 5.204, 7.25], [5.323, 8.757, 8.682], [3.926, 5.054, 11.982], [1.893, 12.888, 0.011], [8.665, 9.751, 6.736], [8.148, 11.691, 10.639], [4.59, 6.222, 1.003], [12.322, 7.033, 11.49], [0.849, 9.449, 10.341], [2.991, 13.94, 11.096], [8.568, 2.959, 3.096], [14.131, 10.159, 13.525], [11.233, 2.587, 9.215], [11.698, 8.698, 0.412], [12.335, 1.942, 12.568], [2.559, 2.21, 5.375], [8.199, 8.559, 10.07]], "Se": [[13.147, 3.954, 9.3], [8.278, 12.831, 2.19], [10.3, 1.366, 3.48], [3.218, 4.652, 14.22], [6.522, 0.128, 13.493], [11.022, 6.413, 7.798], [1.174, 1.563, 7.167], [9.012, 3.345, 9.796], [13.31, 11.097, 3.753], [10.056, 11.532, 5.067], [7.262, 9.047, 3.971], [0.722, 6.861, 3.217], [3.821, 1.567, 12.058], [12.727, 9.721, 7.338], [0.163, 2.632, 13.233], [0.887, 5.922, 6.987], [6.324, 2.238, 3.288], [3.728, 0.365, 4.465], [7.614, 7.514, 8.089], [2.26, 0.726, 0.809], [1.695, 11.992, 6.161], [12.682, 13.543, 7.043], [4.615, 5.583, 3.273], [8.958, 4.983, 4.35], [2.549, 9.409, 8.684], [13.993, 6.25, 13.122], [10.597, 6.641, 0.638], [12.687, 4.271, 5.095], [11.266, 7.792, 4.182], [3.358, 12.205, 12.654], [10.232, 10.282, 1.368], [8.993, 3.461, 0.842], [7.69, 4.5, 6.253], [10.779, 1.948, 6.963], [3.571, 8.382, 1.278], [5.635, 10.766, 7.283], [14.024, 12.515, 13.609], [11.505, 0.497, 14.29], [1.62, 9.094, 12.554], [0.851, 0.364, 10.438], [5.119, 11.912, 3.95], [8.816, 7.138, 11.83], [2.293, 11.746, 2.051], [13.886, 9.1, 1.249], [7.639, 13.77, 9.845], [2.224, 4.522, 10.412], [10.953, 3.871, 12.539], [14.311, 0.072, 3.792], [12.842, 3.722, 1.621], [6.989, 0.982, 7.0], [4.588, 7.361, 11.816], [6.16, 10.558, 0.331], [9.758, 10.292, 9.464], [3.984, 13.066, 9.127], [1.673, 3.406, 3.589], [0.173, 11.725, 9.905], [6.869, 6.378, 0.433], [6.116, 4.148, 11.617], [13.837, 7.698, 9.68], [4.151, 3.616, 6.485], [12.018, 9.507, 12.503], [11.852, 0.728, 10.57], [9.254, 12.095, 12.773], [6.363, 10.004, 10.833], [3.369, 8.569, 5.374]]}}, "structure_relaxed_by_dft": {"cubic_cell_side_angstrom": 14.516, "positions_angstrom": {"Ge": [[7.736, 12.721, 14.307], [10.978, 8.625, 6.728], [6.216, 2.56, 5.897], [12.414, 5.299, 14.403], [12.423, 11.69, 5.979], [0.445, 5.158, 4.838], [0.453, 14.067, 6.184], [11.216, 10.205, 3.651], [2.009, 14.094, 2.876], [6.624, 6.351, 12.464], [6.809, 11.139, 2.355], [2.207, 11.8, 8.569], [2.924, 7.361, 3.16], [9.052, 0.458, 12.154], [1.707, 2.349, 11.503], [8.728, 2.631, 7.984], [11.256, 2.372, 1.529], [5.259, 9.938, 4.868], [13.107, 5.368, 7.368], [5.254, 8.345, 8.316], [3.976, 4.938, 12.055], [1.813, 13.028, 14.483], [8.772, 9.879, 7.195], [7.977, 12.17, 10.91], [4.564, 6.165, 0.876], [12.429, 7.183, 11.711], [0.881, 9.56, 10.43], [3.004, 14.019, 11.218], [8.827, 2.872, 3.361], [14.241, 10.273, 13.634], [11.444, 2.719, 9.421], [11.808, 8.878, 0.492], [12.578, 2.105, 12.815], [2.597, 2.153, 5.389], [7.973, 8.731, 10.101]], "Se": [[13.39, 4.022, 9.36], [8.284, 13.003, 2.113], [10.659, 1.359, 3.596], [3.317, 4.447, 14.304], [6.714, 14.473, 13.189], [11.161, 6.567, 7.982], [1.319, 1.475, 7.26], [9.291, 3.588, 10.069], [13.369, 11.21, 3.846], [10.125, 11.707, 5.198], [7.138, 9.103, 3.605], [0.593, 6.777, 3.112], [3.806, 1.486, 12.244], [12.854, 9.942, 7.476], [0.26, 2.862, 13.326], [0.857, 6.084, 7.007], [6.62, 2.052, 3.621], [3.739, 0.332, 4.372], [7.82, 7.513, 8.09], [1.968, 0.724, 0.818], [1.76, 12.077, 6.243], [12.85, 13.728, 7.139], [4.533, 5.607, 3.172], [9.101, 4.867, 4.7], [2.607, 9.462, 8.789], [14.142, 6.433, 13.346], [10.743, 6.796, 0.722], [12.766, 4.368, 5.243], [11.176, 7.963, 4.389], [3.371, 12.34, 12.837], [10.326, 10.443, 1.454], [9.19, 3.498, 1.103], [7.722, 4.44, 6.525], [10.847, 2.005, 7.224], [3.429, 8.273, 1.026], [5.526, 10.53, 7.112], [14.112, 12.629, 13.671], [11.851, 0.63, 0.055], [1.586, 9.196, 12.672], [0.842, 0.306, 10.609], [5.172, 12.038, 3.792], [8.689, 7.375, 11.907], [2.242, 11.869, 2.0], [14.016, 9.304, 1.269], [8.849, 14.14, 9.773], [2.325, 4.403, 10.428], [11.098, 3.978, 12.863], [14.454, 0.005, 3.919], [13.082, 3.902, 1.708], [6.995, 1.063, 7.626], [4.507, 7.249, 11.767], [6.441, 10.714, 0.053], [9.629, 10.386, 9.694], [4.053, 13.163, 9.256], [1.613, 3.43, 3.697], [0.256, 11.84, 9.951], [6.825, 6.452, 0.317], [6.215, 4.116, 11.731], [13.873, 7.896, 9.849], [4.181, 3.6, 6.452], [12.09, 9.635, 12.687], [12.104, 0.887, 10.82], [9.679, 12.512, 12.914], [5.873, 9.724, 10.358], [3.175, 8.764, 5.029]]}}, "run_times": ["melt and quench on a learned NEP in LAMMPS, and an anneal on PET-MAD-S 1.6, 6 runs (100 atoms): 713 to 1,383 s each on 4 vCPUs (AMD EPYC, Intel Xeon).", "r²SCAN+rVV10 relaxation in VASP, 6 runs (100 atoms): 389 to 2,825 s each on 16 vCPUs (AMD EPYC, Intel Xeon).", "r²SCAN response to a field in VASP, 4 runs (100 atoms): 1,396 to 2,297 s each on 16 vCPUs (AMD EPYC).", "r²SCAN+rVV10 force constants in VASP, 4 runs (100 atoms): 418 to 488 s each on 16 vCPUs (AMD EPYC, Intel Xeon).", "r²SCAN+rVV10 elastic constants in VASP, 6 runs (100 atoms): 781 to 1,011 s each on 16 vCPUs (AMD EPYC, Intel Xeon).", "HSE06 levels in VASP, 4 runs (100 atoms): 139 to 210 s each on 16 vCPUs (AMD EPYC, Intel Xeon).", "r²SCAN optical spectrum in VASP, 4 runs (100 atoms): 366 to 671 s each on 16 vCPUs (AMD EPYC, Intel Xeon)."]}